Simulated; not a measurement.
{"formula": "C2H10Cl2N2Pt", "space_group": "P4/mnc", "property": "spin–orbit splittings at the band edges", "method": {"name": "r²SCAN with spin–orbit coupling", "program": "dft", "known_error": "In our tests on 11 semiconductors with no atom heavier than tellurium, r²SCAN's split-off energies were typically 5% under the measured ones (in Carrier and Wei, arXiv:cond-mat/0403409), while its gaps are usually too narrow, and its spin splittings have had only one test against measurement (Sakano et al., arXiv:1205.3005)."}, "notes": ["The bands, and so the gap, were made self-consistent with spin–orbit coupling, with no atom moved.", "The crystal has an inversion, which with time reversal keeps every level twofold, so no band's spins are split."], "caution": "The crystal's structure or ground state is in some doubt; see the notes after the results.", "structure": {"cell": {"a": 10.242, "c": 6.331}, "sites": [["N", "8h", 0.1059, 0.1722, 0], ["H", "8h", 0.1197, 0.3777, 0], ["H", "16i", 0.016, 0.6865, 0.1411], ["H", "16i", 0.165, 0.1673, 0.1298], ["Pt", "2a", 0, 0, 0], ["Pt", "2b", 0, 0, 0.5], ["C", "8h", 0.0437, 0.3027, 0], ["Cl", "8h", 0.2991, 0.6054, 0]], "relaxed_in": "r²SCAN+rVV10", "starting_structure": "a measured one from the Crystallography Open Database"}, "values": {"r²SCAN_gap_without_the_coupling_eV": 0.77, "r²SCAN_gap_with_the_coupling_eV": 0.75, "valence_top_at": "Γ", "conduction_bottom_at": "Γ", "valence_spin_splitting_meV": 0, "valence_spin_splitting_coefficient_α_eV_Å": 0, "conduction_spin_splitting_meV": 0, "conduction_spin_splitting_coefficient_α_eV_Å": 0}, "ground_state": {"method": "r²SCAN+rVV10", "program": "dft", "energy_above_hull_meV_per_atom": 146, "magnetic_order": "none"}, "notes_on_the_results": {"notes": ["Without the coupling, neither edge is a threefold level that lies clear of the other bands, so no split-off energy is given.", "The remaining notes are on the crystal's structure and ground state.", "In our tests on crystals of molecules, so narrow a gap in r²SCAN+rVV10 was typically 25 to 40% narrower than HSE06's."]}, "run_times": {"this_property": ["r²SCAN single point (68 atoms, 16 k-points): 14 s on 4 vCPUs (AMD EPYC).", "r²SCAN single point (68 atoms, 54 k-points): 10 s on 16 vCPUs (AMD EPYC).", "r²SCAN single point with band energies, 2 runs (68 atoms, 45 k-points): 7 s (bands at 3 k-points) and 19 s (bands at 43 k-points) on 16 vCPUs.", "r²SCAN+SOC single point with band energies (68 atoms, 24 k-points, with a search for the band edges over many further k-points): 24 s on 16 vCPUs (AMD EPYC).", "Together these used 17 vCPU-minutes."]}}